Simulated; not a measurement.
{"film": "IrAl", "face": "IrAl(110)", "precursor": "IrCl(CO)3", "co_reactants": ["AlH3(N(CH3)3)"], "about": "A calculated cycle of thermal atomic layer deposition (ALD), in growth on one face of the film itself, so it says nothing of nucleation on another material. Its values are calculated, and use a measurement only where they say so. The precursor and the process may never have been tried, and volatility wasn't calculated. * marks an adsorbed species, (g) a gas and (s) a solid. Formulas show which atoms are joined, and no multiple bonds.", "caveat": "In rev-vdW-DF2's tests of this slab with Cl, CO and an adatom, a finer k-mesh than the energies' moved an energy of adsorption by up to 0.04 eV (2.2%), a wider cell (where the site was the same) by 0.02 eV (1.0%), and more held layers by 0.08 eV (4.1%), where the percentages are of those energies' mean size.", "series": ["Thermal ALD on IrAl(110) with AlH3(N(CH3)3), in which the metal's precursor changes", "Thermal ALD on IrAl(110) from IrCl(CO)3, in which the co-reactant changes", "Thermal ALD from IrCl(CO)3 and AlH3(N(CH3)3), in which the film or its face changes"], "conditions": "IrCl(CO)3 at 10 Pa for 2 s, then AlH3(N(CH3)3) at 100 Pa for 10 s, each followed by 5 s in vacuum.", "method": {"slab": "The slab was cut from the crystal at rev-vdW-DF2's lattice (a = 3.006 Å), and is 6.5 Å thick, with its lowest 50% of atoms held and Al and Ir outermost. In rev-vdW-DF2 it had the lowest surface energy, by only 1 to 3%, of 8 endings of 5 low-index faces that aren't polar, each in its smallest cell, at chemical potentials midway between those of the film's equilibria with its two neighbouring solids.", "dft": "Plane-wave PAW DFT in our DFT code. Each adsorbed fragment and each step was calculated alone on a slab about 11 to 14 Å wide. Learned potentials proposed poses and paths, and rev-vdW-DF2 gave the structures and the adsorbates' harmonic vibrations. r²SCAN+rVV10, optB88-vdW and RPBE are single points on those. optB88-vdW is close kin to rev-vdW-DF2, so their agreement shows little. RPBE has no dispersion, and can leave a molecule unbound on those structures, which acts as a false barrier to its landing, so its kinetics means little for bulky precursors.", "network": "The steps were listed by rule: the loss of each ligand, the scissions of small fragments, chosen transfers of H and of ligands, and the ways to volatile products. A step outside that list may be faster. A metal complex or silane that any of our cycles doses is taken only in the pose in which it lands, even where a step makes it on the face. Some have a form that is lower by 0.2 to about 2 eV, so such a step can be far too slow. A larger ligand breaks down only by the one or two routes that a rough search with the learned potential PET-MAD found easiest, and takes H in one order. That choice matters: for one Ru precursor, adding other cycles' carbon fragments cut the growth 7 to 600 times, and the precursor's own deposition thousands of times. The co-reactant by itself runs on all this cycle's steps, which depend on the precursor's ligands, so its own deposit, and whether growth counts as self-limited, can differ greatly between cycles on one face.", "rates": "Harmonic transition-state theory, on the adsorbates' own modes less a saddle's lowest, with those under 50 cm⁻¹ raised to that, and ideal gases with their full entropy. There's no tunnelling, and equivalent paths count once. Diffusion and a molecule's landing in its adsorbed state are assumed to have no barrier. An atom joins or leaves a solid, with no barrier, as a bare adatom. On a flat face a lone one usually lies well above the solid, so the last ligand may leave more easily at a real step or island. A metal atom can also do so with one of the face's O, as at a kink, and in a further run with one halogen. Either can give etching, which may or may not be real. Where DFT's layers of a compound film's own elements, or of Al or Zn, gather into islands, atoms also pass straight between those and the solids, which can speed etching as well as growth, though a step's values are a lone adatom's. Other atoms first have to leave theirs.", "simulation": "Our own mean-field rate equations, with 15 sites a nm² and nothing fitted to measurements, ran from the clean face for up to 100 cycles. Residues can go on building up for thousands, so even a growth that isn't marked as still changing may later fall, or stop. By-products never return, one with a metal, Si or B but no C or H leaves no faster than its vapour pressure in that functional allows (where it isn't also a reactant, and the calculated solids and 100 Pa of O2 can make it up; RPBE's is often many powers of ten above the others', and can give false etching), and the face keeps its structure. In a cycle, residues stay on top and block the face, and a solid that their chemical potentials favour is only noted. The precursor was also run by itself, on the steps that all its cycles on this face share, and once more with its metal's carbides, nitrides, oxides and phosphides free to grow and one atomic layer of the film within reach. Any carbon of its own can also become graphite, with no barrier, in a third such run, and in no other. In those three its own O, and its N except on a nitride, are crowded as its other fragments are. No other solid has a surface of its own, so the model can miss the growth of an oxide that ends a real window. The cycles ended sooner only where they repeated exactly, or were very slow to integrate. Any others are marked as still changing if their deposit varied by over 5% plus 0.005 atoms a nm² in the last 30, unless they swing. A swing's mean can depend on the time steps. The metal and each calculated compound of the film's two elements can grow, with no barrier to nucleation or to mixing, though a bare metal atom reaches a compound only through its pure solid, and one atomic layer of the earlier film can react in each cycle, or in the whole of a reactant's run by itself. Many windows rest on that depth. Bare foreign adatoms that are under 1e-20 a site name no solid, unless the face also holds islands of them, or bare carbon chains. A gas whose solids weren't calculated is assumed to have another halide's vapour pressure: IrCl3 takes IrI3's. In rev-vdW-DF2 at 300 °C, 37 pairs of one metal's like chlorides, bromides and iodides, of which at least one was under 100 Pa, differed by a mean 0.8 powers of ten (6% of the free energy of vaporisation), and Mo's and Rh's fluorides by up to 4.", "crowding": "A fragment's binding weakens as in DFT's layers of it, or of one with the same two or more atoms other than H, and steeply beyond the densest, which a small cell can make too sharp for a large ligand. Any other, and NH3, is raised by the layer's spreading pressure times its van der Waals footprint, and if it's volatile by at most its binding. Any attraction in DFT's layers is left out, unless single atoms gather into islands. A gas with a calculated vapour pressure counts as volatile above 1e-4 Pa, a sharp switch that can itself start or stop the growth. Only this cycle's own layers lend their curves, so another cycle on this face may crowd the same fragment differently. A molecule that may lie on top of the layer takes almost no room, so one that evaporates slowly can pile up past a layer. A metal complex's saddle is raised as its reactants are, and any other by the mean of its two sides. There are no hydrogen bonds between unlike species, so NH3 and H2O are hindered too much. In 5678 of our rev-vdW-DF2 calculations of a fragment or a saddle in a layer of another, made after this rule was chosen, the mean rise was 0.52 eV, and 0.80 eV by this rule, whose mean error was 0.50 eV (77% of the rises' mean size). 40% of those layers were of O, CO, Cl or F, and 75% on pure metals. A full layer can jam, since a step's products need their whole size in it, which can give a false lack of growth. Growth can be very sensitive to those sizes: making one residue 7% smaller cut one cycle's a hundredfold, and giving fragments that differ only in H their own sizes, in place of one, moved some onsets by over 200 K, in several functionals alike. The model also assumes that H crowds only H, that bare metal atoms crowd only each other, that a co-reactant's own O, N, halogen, Si, B, Al or Zn species crowd only each other (but for O beside a halide or oxide precursor), and that all the rest crowd each other. In DFT's layers those groups do crowd each other. The assumption stands in for a real layer's defects and for reactions on top of it, so the groups' amounts can add up to more than a real face holds. One further run has a single group. Where a layer was calculated in two cells, and its lone fragment binds more strongly in the wider one than in the narrower, that gain is left out, as is any smaller repulsion. Once off its Al, the alane's amine is crowded with the precursor's residues, on its own layer's curve, but is raised by at most its binding."}, "checks_against_measurements": ["This model missed our pass mark against published processes (70% of each outcome right, and temperatures within 50 K, better than guessing their median and 75% in order). So did an earlier version, whose cases guided its changes. It ran at its own doses, on flat faces, and is fitted to no case, but wasn't built blind to any. Growth counted, self-limited or not, at any temperature that the paper tried, unless one foreign solid stayed favoured. The figures are rev-vdW-DF2's. Its new cases are too few for a pass. Of 6 processes that grew the metal, it grew it in 3, but all of those are just old cases with one more dose. In 6 that grew an oxide or a nitride, it grew no metal, but nothing else either. For 7 precursors, its temperatures of decomposition were a mean 219 K from the published ones (42% of the absolute temperature; +162 K with its sign), or 120 K (23%; +40 K) if their carbon can become graphite, against 85 K for guessing their median. Many of the published ones are only upper bounds, and one is disputed. On the old cases, which are no test of the changes, it grew the metal in 19 of the 24 that did (RPBE in 4, and rev-vdW-DF2 in 2 if every adsorbate crowds every other), and wrongly in 3 of the 11 that didn't. It was off by 78 K (16%; +58 K) in 18 lowest reported temperatures of growth, against 47 K for guessing, and by 267 K (50%; +255 K) in 8 of decomposition, or 126 K (24%; +37 K) with graphite, against 86 K. Temperatures outside 50 to 650 °C count as those ends, and without graphite 9 of the 15 precursors didn't decompose below 650 °C. Most of the processes that grew the metal burn the ligands of Ru, Rh or Ir, and none confirms the model's growth from a chloride, or of a silicide or an aluminide.", "Against the tabulated enthalpies of 26 whole reactions of 12 precursors (halides, carbonyls and RuO₄), for each molecule of precursor, the mean absolute error was 1.57 eV (47% of the mean size) in rev-vdW-DF2, 1.59 (47%) in r²SCAN+rVV10, 1.94 (57%) in optB88-vdW and 1.76 (52%) in RPBE. Every one was too far uphill in every method, so the methods' spread doesn't show this error. VASP repeated three of them in all but RPBE, and was a further 0.05 to 0.36 eV uphill (2% to 13% of the error). In rev-vdW-DF2, 93 differences between them of over 0.3 eV (5.1 on average) were 15% off, and 95% had the right sign. So rev-vdW-DF2 missed our pass mark (0.5 eV and 15%). For 3 that burn two precursors' ligands, the mean absolute error was 5.53 eV (8.9% of the mean size) in rev-vdW-DF2, 4.46 (7.1%) in r²SCAN+rVV10, 5.67 (9.1%) in optB88-vdW and 4.88 (7.8%) in RPBE. So rev-vdW-DF2 missed our pass mark (the same).", "Against 15 barriers of small molecules on Ru, Rh, Ir and NiAl, derived from measurements (three are those of functionals that match molecular beams, one of them RPBE), the mean absolute error was 0.41 eV (46% of the mean size) in rev-vdW-DF2, 0.50 (55%) in r²SCAN+rVV10, 0.35 (39%) in optB88-vdW and 0.16 (18%) in RPBE. On average rev-vdW-DF2 put the 7 from the gas 0.56 eV (77%) too low, the 5 splittings on the surface 0.29 eV (31%) too low and the 3 recombinations 0.28 eV (22%) too high. In rev-vdW-DF2, 29 differences between them of over 0.2 eV (0.87 on average) were 58% off, and 86% had the right sign. So rev-vdW-DF2 missed our pass mark (0.2 eV and 25%, with differences under 50% off and 85% right in sign). RPBE met it. Trends between faces are barely tested. No measured case had a halogen, a precursor or a large ligand, or was on Mo or a silicide.", "Against 9 binding energies of H, O and small molecules on Ru, Rh and Ir, derived from measurements, the mean absolute error was 0.33 eV (29% of the mean size) in rev-vdW-DF2, 0.49 (43%) in r²SCAN+rVV10, 0.33 (29%) in optB88-vdW and 0.29 (25%) in RPBE. In rev-vdW-DF2, all of them were too strong. RPBE's error is mostly that of NH₃ and two alkanes, which it binds too weakly or not at all. In rev-vdW-DF2, 7 differences between them of over 0.2 eV (0.61 on average) were 25% off, and 100% had the right sign. So rev-vdW-DF2 missed our pass mark (0.2 eV and 25%, with differences under 50% off and 85% right in sign). Trends between faces are barely tested. No measured case had a halogen, a precursor or a large ligand, or was on Mo or a compound."], "this_network": {"fragments": 90, "steps": {"with a saddle": 138, "with no saddle on their lowest proposed path": 2, "with an estimated top": 8, "dropped, since a fragment of theirs falls apart by itself": 1, "left out for want of a value": 1}, "layers": 21, "left_out": ["HCl* + O* → OH* + Cl*"]}, "how_steps_are_given": "Each functional's list is the reaction energy and the barrier (electronic, in eV), and log10 of the rate constant per second at 200, 300 and 400 °C. All are for the bare face, and count from reactants that lie apart, so crowding changes them. A rate is the constant times each reactant's coverage, and a landing's is for one site at its dose's pressure. The bonds and the prefactor are rev-vdW-DF2's, and the prefactor goes with the electronic barrier at 300 °C. The lists of fastest steps rank only scissions, chosen transfers and desorption, and not additions or most other reverse steps, which may be faster.", "cycle": {"simulation": "rev-vdW-DF2's at 125 °C", "outcome": "growth, with solid Al2O3 favoured; the co-reactant by itself, from the clean face, goes on depositing its own metal", "its last cycle's balance for each Ir atom, to two figures, without traces but with side reactions, which an endless supply of gas can make huge": "1.3 AlH3(N(CH3)3)(g) + IrCl(CO)3(g) → 0.96 IrAl(s) + 0.33 AlCl3(g) + 1.3 N(CH3)3(g) + 3 CO(g) + 1.9 H2(g)", "route": "One closed route along that cycle's net flows, for one unit of IrAl. Others run beside it, so its net reaction needn't be the balance.", "net": {"reaction": "4/3 AlH3(N(CH3)3)(g) + IrCl(CO)3(g) → IrAl(s) + 1/3 AlCl3(g) + 4/3 N(CH3)3(g) + 3 CO(g) + 2 H2(g)", "electronic energy, and free energy at 200, 300 and 400 °C with each gas at 1 bar, in eV": {"rev-vdW-DF2": [-0.9, -3.73, -4.27, -4.81], "r²SCAN+rVV10": [-1.01, -3.85, -4.38, -4.92], "optB88-vdW": [-0.72, -3.55, -4.09, -4.63], "RPBE": [-1.04, -3.87, -4.41, -4.95]}, "agreement": "The functionals agree on the sign at 300 °C, where they differ by up to 0.32 eV, or 7% of its mean size.", "by_other_methods": {"about": "Enthalpy at 298 K, partly from measurement. The gases and the solid's free atoms are in each method, in Gaussians, with rev-vdW-DF2's vibrations. The atoms condense by their elements' measured enthalpies of sublimation (CRC Handbook, 2000), and a compound forms from its elements in rev-vdW-DF2. It has no spin–orbit coupling, whose lowering of a heavy atom would put deposition further downhill. No rate or simulation uses it. Against the tabulated enthalpies of 12 reductions of gaseous halides and oxides by H₂, the mean absolute error was 0.46 eV (20% of the mean size) in ωB97M-V, 0.55 (23%) in ωB97M(2) and 0.35 (15%) in CCSD(T). So ωB97M-V missed our pass mark (0.5 eV and 15%). On the 26 reactions by which the slabs' methods were checked, the mean absolute error was 0.72 eV (21% of the mean size) in ωB97M-V, 0.85 (25%) in ωB97M(2) and 0.32 (9.4%) in CCSD(T). On the 3 that burn ligands, the mean absolute error was 1.68 eV (2.7% of the mean size) in ωB97M-V, 1.68 (2.7%) in ωB97M(2) and 0.32 (2.1%) in CCSD(T) (on the 1 that gave a value). No scored case had Rh or Ir.", "enthalpy_at_25_°C_eV": {"CCSD(T)": -1.45, "ωB97M-V": -1.62, "ωB97M(2)": -0.85}}}, "doses": [{"dose": "IrCl(CO)3", "sum": "1/3 IrAl(s) + IrCl(CO)3(g) → 4/3 Ir(s) + 1/3 AlCl3(g) + 3 CO(g)", "steps": [{"step": "IrCl(CO)3(g) → IrCl(CO)3*", "rev-vdW-DF2": [-3.05, 0.0, 3.7, 3.6, 3.6], "r²SCAN+rVV10": [-3.49, 0.0, 3.7, 3.6, 3.6], "optB88-vdW": [-2.91, 0.0, 3.7, 3.6, 3.6], "RPBE": [-1.36, 0.0, 3.7, 3.6, 3.6]}, {"step": "IrCl(CO)3* → IrCl(CO)2* + CO*", "note": "In DFT further bonds parted beyond its top.", "rev-vdW-DF2": [-0.76, 0.12, 12.0, 12.2, 12.4], "r²SCAN+rVV10": [-0.87, 0.15, 11.6, 11.9, 12.2], "optB88-vdW": [-0.75, 0.07, 12.5, 12.6, 12.7], "RPBE": [-1.03, 0.0, 13.0, 13.1, 13.1], "bonds_at_the_saddle": "Ir–C 2.97 Å", "log10_prefactor": 13.2}, {"step": "IrCl(CO)2* → IrCl(CO)* + CO*", "rev-vdW-DF2": [-0.68, 0.12, 11.2, 11.5, 11.6], "r²SCAN+rVV10": [-0.74, 0.07, 11.8, 11.9, 12.0], "optB88-vdW": [-0.72, 0.12, 11.3, 11.5, 11.7], "RPBE": [-0.74, 0.11, 11.4, 11.6, 11.7], "bonds_at_the_saddle": "Ir–C 2.59 Å", "log10_prefactor": 12.5}, {"step": "IrCl(CO)* → IrCl* + CO*", "rev-vdW-DF2": [-0.02, 0.98, 2.5, 4.3, 5.5], "r²SCAN+rVV10": [-0.02, 0.96, 2.7, 4.4, 5.7], "optB88-vdW": [-0.02, 1.03, 2.0, 3.8, 5.2], "RPBE": [-0.2, 1.13, 0.9, 3.0, 4.4], "bonds_at_the_saddle": "Ir–C 2.47 Å", "log10_prefactor": 12.9}, {"step": "IrCl* → Ir* + Cl*", "rev-vdW-DF2": [0.55, 0.64, 5.7, 6.9, 7.7], "r²SCAN+rVV10": [0.6, 0.66, 5.5, 6.7, 7.6], "optB88-vdW": [0.54, 0.64, 5.7, 6.9, 7.7], "RPBE": [0.74, 0.83, 3.7, 5.2, 6.3], "bonds_at_the_saddle": "Ir–Cl 3.01 Å", "log10_prefactor": 12.5}, {"step": "CO* → CO(g)", "times": "3", "rev-vdW-DF2": [2.19, 2.19, -6.7, -2.8, -0.1], "r²SCAN+rVV10": [2.42, 2.42, -9.0, -4.7, -1.7], "optB88-vdW": [2.11, 2.11, -5.8, -2.0, 0.6], "RPBE": [1.85, 1.85, -3.1, 0.2, 2.5], "log10_prefactor": 16.5}, {"step": "Ir* → Ir(s)", "reaction_energy_eV": {"rev-vdW-DF2": -1.71, "r²SCAN+rVV10": -1.82, "optB88-vdW": -1.55, "RPBE": -1.53}}, {"step": "IrAl(s) → Ir(s) + Al*", "times": "1/3", "reaction_energy_eV": {"rev-vdW-DF2": 0.97, "r²SCAN+rVV10": 1.13, "optB88-vdW": 0.99, "RPBE": 1.17}}, {"step": "Al* + Cl* → AlCl*", "times": "1/3", "rev-vdW-DF2": [-1.03, 0.1, 11.3, 11.5, 11.7], "r²SCAN+rVV10": [-1.14, 0.13, 11.0, 11.3, 11.5], "optB88-vdW": [-1.08, 0.08, 11.6, 11.7, 11.8], "RPBE": [-1.39, 0.08, 11.6, 11.8, 11.9], "bonds_at_the_saddle": "Al–Cl 2.78 Å", "log10_prefactor": 12.5}, {"step": "AlCl* + Cl* → AlCl2*", "times": "1/3", "rev-vdW-DF2": [-0.11, 0.16, 10.7, 11.0, 11.2], "r²SCAN+rVV10": [-0.04, 0.18, 10.4, 10.8, 11.0], "optB88-vdW": [-0.19, 0.13, 11.1, 11.3, 11.5], "RPBE": [-0.18, 0.16, 10.7, 11.0, 11.2], "bonds_at_the_saddle": "Al–Cl 2.67 Å", "log10_prefactor": 12.4}, {"step": "AlCl2* + Cl* → AlCl3*", "times": "1/3", "rev-vdW-DF2": [0.02, 0.27, 9.2, 9.7, 10.1], "r²SCAN+rVV10": [0.01, 0.17, 10.4, 10.7, 10.9], "optB88-vdW": [-0.02, 0.3, 8.9, 9.5, 9.9], "RPBE": [0.01, 0.37, 8.2, 8.9, 9.4], "bonds_at_the_saddle": "Al–Cl 3.45 Å", "log10_prefactor": 12.2}, {"step": "AlCl3* → AlCl3(g)", "times": "1/3", "rev-vdW-DF2": [2.08, 2.08, -4.7, -1.1, 1.5], "r²SCAN+rVV10": [2.29, 2.29, -7.0, -2.9, -0.1], "optB88-vdW": [2.08, 2.08, -4.7, -1.1, 1.5], "RPBE": [1.08, 1.08, 5.9, 7.7, 9.0], "log10_prefactor": 17.2}]}, {"dose": "AlH3(N(CH3)3)", "sum": "4/3 Ir(s) + 4/3 AlH3(N(CH3)3)(g) → 4/3 IrAl(s) + 4/3 N(CH3)3(g) + 2 H2(g)", "steps": [{"step": "AlH3(N(CH3)3)(g) → AlH3(N(CH3)3)*", "times": "4/3", "rev-vdW-DF2": [-3.66, 0.0, 4.9, 4.9, 4.9], "r²SCAN+rVV10": [-4.23, 0.0, 4.9, 4.9, 4.9], "optB88-vdW": [-3.49, 0.0, 4.9, 4.9, 4.9], "RPBE": [-2.75, 0.0, 4.9, 4.9, 4.9]}, {"step": "AlH3(N(CH3)3)* → AlH2(N(CH3)3)* + H*, with no saddle by assumption", "times": "4/3", "note": "Many starts of AlH3(N(CH3)3)* fell apart as they relaxed on the learned potential PET-MAD, so the simulation lets it split and rejoin with no saddle, beside any path that has one. DFT didn't test that.", "reaction_energy_eV": {"rev-vdW-DF2": -0.14, "r²SCAN+rVV10": -0.12, "optB88-vdW": -0.15, "RPBE": -0.15}}, {"step": "AlH2(N(CH3)3)* → AlH(N(CH3)3)* + H*", "times": "4/3", "rev-vdW-DF2": [-0.18, 0.2, 11.4, 11.7, 11.9], "r²SCAN+rVV10": [-0.31, 0.22, 11.2, 11.5, 11.8], "optB88-vdW": [-0.06, 0.23, 11.1, 11.4, 11.7], "RPBE": [-0.17, 0.2, 11.4, 11.7, 11.9], "bonds_at_the_saddle": "Al–H 3.03 Å", "log10_prefactor": 13.5}, {"step": "AlH(N(CH3)3)* → Al(N(CH3)3)* + H*", "times": "4/3", "rev-vdW-DF2": [-0.32, 0.08, 12.7, 12.8, 12.9], "r²SCAN+rVV10": [-0.31, 0.09, 12.6, 12.7, 12.8], "optB88-vdW": [-0.32, 0.1, 12.5, 12.7, 12.8], "RPBE": [-0.35, 0.05, 13.0, 13.1, 13.1], "bonds_at_the_saddle": "Al–H 2.85 Å", "log10_prefactor": 13.5}, {"step": "Al(N(CH3)3)* → Al* + N(CH3)3*", "times": "4/3", "rev-vdW-DF2": [0.47, 1.15, 1.6, 3.7, 5.1], "r²SCAN+rVV10": [0.67, 1.42, -1.2, 1.4, 3.1], "optB88-vdW": [0.4, 1.1, 2.2, 4.1, 5.5], "RPBE": [0.79, 1.13, 1.8, 3.9, 5.3], "bonds_at_the_saddle": "Al–N 3.55 Å", "log10_prefactor": 13.8}, {"step": "N(CH3)3* → N(CH3)3(g)", "times": "4/3", "rev-vdW-DF2": [1.11, 1.11, 5.9, 7.8, 9.0], "r²SCAN+rVV10": [1.22, 1.22, 4.8, 6.8, 8.2], "optB88-vdW": [1.21, 1.21, 4.9, 6.9, 8.3], "RPBE": [0.21, 0.21, 13.0, 13.1, 13.1], "log10_prefactor": 17.6}, {"step": "Ir(s) + Al* → IrAl(s)", "times": "4/3", "reaction_energy_eV": {"rev-vdW-DF2": -0.97, "r²SCAN+rVV10": -1.13, "optB88-vdW": -0.99, "RPBE": -1.17}}, {"step": "2 H* → H2*, with no saddle by assumption", "times": "2", "note": "Many starts of H2* fell apart as they relaxed on the learned potential PET-MAD, so the simulation lets it split and rejoin with no saddle, beside any path that has one. DFT didn't test that.", "reaction_energy_eV": {"rev-vdW-DF2": 1.2, "r²SCAN+rVV10": 1.43, "optB88-vdW": 1.09, "RPBE": 1.04}}, {"step": "H2* → H2(g)", "times": "2", "rev-vdW-DF2": [0.04, 0.04, 11.7, 11.6, 11.5], "r²SCAN+rVV10": [0.04, 0.04, 11.7, 11.6, 11.5], "optB88-vdW": [0.06, 0.06, 11.5, 11.5, 11.4], "RPBE": [-0.01, 0.0, 12.2, 12.0, 11.9], "log10_prefactor": 11.9}]}]}, "competing_reactions": {"fastest_steps_of_each_reactant_and_ligand": {"IrCl(CO)3*": [{"step": "IrCl(CO)3* + Al* → Ir(CO)3* + AlCl*", "note": "Its top isn't a converged saddle, but is held where a learned potential's was.", "rev-vdW-DF2": [-1.62, 0.05, 13.0, 13.1, 13.1], "r²SCAN+rVV10": [-1.69, 0.14, 12.1, 12.4, 12.6], "optB88-vdW": [-1.69, 0.02, 13.0, 13.1, 13.1], "RPBE": [-2.17, 0.0, 13.0, 13.1, 13.1], "log10_prefactor": 13.6}, {"step": "IrCl(CO)3* → Ir(CO)3* + Cl*", "note": "Its lowest proposed path had no saddle. Any further barrier is the height of a pose on that path over the lowest one.", "rev-vdW-DF2": [-0.59, 0.0, 13.0, 13.1, 13.1], "r²SCAN+rVV10": [-0.55, 0.0, 13.0, 13.1, 13.1], "optB88-vdW": [-0.61, 0.0, 13.0, 13.1, 13.1], "RPBE": [-0.77, 0.0, 13.0, 13.1, 13.1], "log10_prefactor": 13.1}, {"step": "IrCl(CO)3* → Ir(CO)2* + CO* + Cl*, with no saddle by assumption", "note": "Many starts of IrCl(CO)3* fell apart as they relaxed on the learned potential PET-MAD, so the simulation lets it split and rejoin with no saddle, beside any path that has one. DFT didn't test that.", "reaction_energy_eV": {"rev-vdW-DF2": -1.09, "r²SCAN+rVV10": -1.17, "optB88-vdW": -1.17, "RPBE": -1.45}}, {"step": "IrCl(CO)3* → IrCl(CO)3(g)", "rev-vdW-DF2": [3.05, 3.05, -13.1, -7.6, -3.7], "r²SCAN+rVV10": [3.49, 3.49, -17.7, -11.4, -6.9], "optB88-vdW": [2.91, 2.91, -11.6, -6.3, -2.6], "RPBE": [1.36, 1.36, 4.9, 7.4, 9.0], "log10_prefactor": 19.3}], "AlH3(N(CH3)3)*": [{"step": "AlH3(N(CH3)3)* → AlH2(N(CH3)3)* + H*, with no saddle by assumption", "values": "as above"}, {"step": "AlH3(N(CH3)3)* → AlH2(N(CH3)3)* + H*", "rev-vdW-DF2": [-0.14, 0.16, 11.9, 12.1, 12.3], "r²SCAN+rVV10": [-0.12, 0.18, 11.7, 12.0, 12.2], "optB88-vdW": [-0.15, 0.18, 11.7, 11.9, 12.1], "RPBE": [-0.15, 0.15, 12.0, 12.2, 12.3], "bonds_at_the_saddle": "Al–H 2.82 Å", "log10_prefactor": 13.5}, {"step": "AlH3(N(CH3)3)* → AlH3* + N(CH3)3*", "rev-vdW-DF2": [0.22, 0.89, 4.6, 6.2, 7.3], "r²SCAN+rVV10": [0.28, 1.0, 3.4, 5.2, 6.5], "optB88-vdW": [0.21, 0.88, 4.8, 6.3, 7.4], "RPBE": [0.37, 0.71, 6.5, 7.8, 8.6], "bonds_at_the_saddle": "Al–N 3.74 Å", "log10_prefactor": 14.0}, {"step": "AlH3(N(CH3)3)* → AlH3(N(CH3)3)(g)", "rev-vdW-DF2": [3.66, 3.66, -21.1, -14.5, -9.9], "r²SCAN+rVV10": [4.23, 4.23, -27.2, -19.5, -14.2], "optB88-vdW": [3.49, 3.49, -19.3, -13.0, -8.6], "RPBE": [2.75, 2.75, -11.4, -6.5, -3.1], "log10_prefactor": 17.7}], "CO*": [{"step": "CO* → CO(g)", "values": "as above"}, {"step": "CO* → C* + O*", "rev-vdW-DF2": [1.5, 2.81, -17.1, -12.0, -8.4], "r²SCAN+rVV10": [1.54, 3.0, -19.1, -13.7, -9.8], "optB88-vdW": [1.4, 2.82, -17.2, -12.1, -8.5], "RPBE": [2.09, 3.19, -21.1, -15.4, -11.3], "bonds_at_the_saddle": "C–O 1.79 Å", "log10_prefactor": 12.7}], "N(CH3)3*": [{"step": "N(CH3)3* → CH3N(CH2)CH3* + H*", "rev-vdW-DF2": [-0.3, 0.74, 7.8, 9.0, 9.8], "r²SCAN+rVV10": [-0.42, 0.69, 8.3, 9.4, 10.1], "optB88-vdW": [-0.18, 0.87, 6.5, 7.9, 8.8], "RPBE": [-0.08, 0.67, 8.6, 9.6, 10.3], "bonds_at_the_saddle": "C–H 1.80 Å", "log10_prefactor": 15.5}, {"step": "N(CH3)3* → N(CH3)3(g)", "values": "as above"}]}, "the_precursor_alone": {"about": "One dose and purge of the precursor on the clean face at 400 °C, in rev-vdW-DF2's simulation.", "gases_given_off_less_taken_up_per_nm2": {"CO(g)": 490, "IrCl(CO)3(g)": -160, "Cl2(g)": 66, "AlCl3(g)": 7.5}, "left_on_each_nm2": {"Cl*": 7.8, "Ir*": 0.068}, "doubt": "For its gases to leave at 400 °C, the model's crowding has to weaken their binding: Cl2's by at least 1.6 eV. On a real face they may stay, or react in another way.", "one_of_its_routes": "IrCl(CO)3(g) → Ir(s) + 1/2 Cl2(g) + 3 CO(g)", "steps": [{"step": "IrCl(CO)3(g) → IrCl(CO)3*", "values": "as above"}, {"step": "IrCl(CO)3* → IrCl(CO)2* + CO*", "values": "as above"}, {"step": "IrCl(CO)2* → IrCl(CO)* + CO*", "values": "as above"}, {"step": "IrCl(CO)* → IrCl* + CO*", "values": "as above"}, {"step": "IrCl* → Ir* + Cl*", "values": "as above"}, {"step": "CO* → CO(g)", "times": "3", "values": "as above"}, {"step": "2 Cl* → Cl2(g)", "times": "1/2", "note": "No minimum was found for Cl2*, whose pieces stand for it.", "rev-vdW-DF2": [3.77, 3.77, -24.6, -17.7, -12.9], "r²SCAN+rVV10": [4.15, 4.15, -28.6, -21.0, -15.7], "optB88-vdW": [3.78, 3.78, -24.7, -17.8, -13.0], "RPBE": [2.97, 2.97, -16.0, -10.7, -6.9], "log10_prefactor": 15.4}, {"step": "Ir* → Ir(s)", "values": "as above"}]}, "by_thermodynamics": {"about": "Each reactant's most favourable overall reaction by itself or with the film, whatever its rate, among the calculated solids and this network's gases, by rev-vdW-DF2's free energy at 300 °C.", "IrCl(CO)3": {"reaction": "7/3 IrAl(s) + IrCl(CO)3(g) → Al2O3(s) + 1/3 AlCl3(s) + 10/3 Ir(s) + 3 C(s)", "electronic energy, and free energy at 200, 300 and 400 °C with each gas at 1 bar, in eV": {"rev-vdW-DF2": [-9.24, -7.57, -7.24, -6.91], "r²SCAN+rVV10": [-9.87, -8.2, -7.87, -7.54], "optB88-vdW": [-9.68, -8.01, -7.68, -7.35], "RPBE": [-5.72, -4.05, -3.72, -3.39]}, "agreement": "The functionals agree on the sign at 300 °C, where they differ by up to 4.15 eV, or 63% of its mean size."}, "AlH3(N(CH3)3)": {"reaction": "AlH3(N(CH3)3)(g) → AlN(s) + 3 CH4(g)", "electronic energy, and free energy at 200, 300 and 400 °C with each gas at 1 bar, in eV": {"rev-vdW-DF2": [-4.87, -5.97, -6.21, -6.44], "r²SCAN+rVV10": [-5.29, -6.39, -6.63, -6.86], "optB88-vdW": [-4.94, -6.04, -6.27, -6.5], "RPBE": [-4.98, -6.09, -6.32, -6.55]}, "agreement": "The functionals agree on the sign at 300 °C, where they differ by up to 0.42 eV, or 7% of its mean size."}}, "decomposition_in_the_gas": {"method": "Single points in Gaussian bases in our DFT code, on PBE0-D3(BJ) structures, for the single steps that a search with the learned potential OrbMol-v2 found likeliest. Saddles have transition-state theory's rates, and bonds that break without one a ceiling, from rejoining at every collision. The rates are for 10 Pa of the vapour in 100 Pa of N2, and are forward ones alone, so less is lost where the products rejoin. Surfaces, chains and routes of several steps aren't counted, and can be far faster. Against 5 measured rates of silanes' and aluminium alkyls' eliminations at high pressure, the rates were off by a mean factor of 18.1 in ωB97M-V, 19.8 in PBE0-D3(BJ) and 86.0 in r²SCAN-D4. As free-energy barriers, in ωB97M-V, 8 differences between them of over 0.2 eV (0.68 on average) were 29% off, and 100% had the right sign. So ωB97M-V missed our pass mark (tenfold, with differences under 50% off and 85% right in sign). No transition metal's rate was checked, nor the slowing at low pressure. These rates aren't in the simulation.", "IrCl(CO)3": {"fastest_at_400_°C": "IrCl(CO)3 → IrCl(CO)2 + CO", "log10 of a ceiling on the calculated channels' forward rate per second at 200, 300 and 400 °C": {"ωB97M-V": [0.7, 2.7, 3.9], "PBE0-D3(BJ)": [-0.1, 2.1, 3.5], "r²SCAN-D4": [0.0, 2.2, 3.6], "ωB97M(2)": [0.2, 2.4, 3.7], "CCSD(T)": [1.0, 2.9, 4.1]}}, "AlH3(N(CH3)3)": {"fastest_at_400_°C": "AlH3(N(CH3)3) → AlH3 + N(CH3)3", "log10 of a ceiling on the calculated channels' forward rate per second at 200, 300 and 400 °C": {"ωB97M-V": [2.3, 4.2, 5.3], "PBE0-D3(BJ)": [2.3, 4.2, 5.3], "r²SCAN-D4": [2.0, 4.1, 5.2], "ωB97M(2)": [2.2, 4.2, 5.3], "CCSD(T)": [2.1, 4.1, 5.3]}}}}, "simulated_growth": {"about": "Simulated every 25 °C. Growth is the metal's atoms a nm² in the last cycle, and counts from 0.15. It's unlimited, as in chemical vapour deposition, if it's over 30 or if a dose of the precursor by itself still deposits over a quarter as much after 200 to 1,900 s of it, on the shared steps, which lack any traps or routes that this cycle's add. That deposit may then still be changing, by tenfold or more. What one reactant deposits otherwise is named at about that share, and etching is a net loss of the metal. Such rates assume an endless supply of gas. Self-limited growth needn't be saturated, since the cycle may clear the residues that stop a reactant by itself. A window is where growth is self-limited, the metal's share of the deposit is within 9 at.% of the film's, the precursor doesn't go on depositing with its residues, and no foreign solid is named. One is named only if it's favoured at the end of every dose (in unlimited growth, of the precursor's), among the elements and the incomplete set of compounds, nearly all binary, that were calculated. The face also has to hold over one atom a nm² of each of its foreign elements, even if only in whole ligands, so a solid may be favoured within a window too. Of several, the one that gains most for each of its atoms is named, though another may be more stable. Where the cycles swing, and no solid passes that test in all of them, one that passes it in over half of them is named. All four functionals put every checked deposition from a halide, a carbonyl or RuO4 too far uphill, by about half of its enthalpy's mean size, so a lack of growth, or etching, may be false even where they agree.", "doubt": "Any metal from the precursor by itself grows at this compound face's rates, though it would soon cover the face, so such growth may be false. The precursor's carbon has no sink in the model's main runs, so any that stays shuts the face, and limits the growth by assumption. A lack of deposition by the precursor alone, or a window's upper end, is therefore no sign that it's stable. In the other limit, if its carbon can also become graphite with no barrier, which may be too easy, the precursor alone first goes on depositing at 250 °C in rev-vdW-DF2. Only bare C atoms and chains become graphite, so any other fragments can jam the face, and delay that by over 100 K. AlCl or IrCl3 (which is assumed to be as volatile as IrI3) leaves as fast as its vapour pressure in the model allows at 175 °C in rev-vdW-DF2; 575 to 650 °C in r²SCAN+rVV10; 150 to 200 °C in optB88-vdW. That rate is an upper bound, and the pressure can be several powers of ten off, so any etching, onset or end of growth there is unsure. At 150 to 200 °C in rev-vdW-DF2; 250 °C in r²SCAN+rVV10; 125 to 150 °C in optB88-vdW the cycles don't settle, but swing, and their mean is given. Such swings need the model's uniform layer, and may not be real. In rev-vdW-DF2 at 150 to 400 °C a dose converts or removes nearly all of the main solid in the one layer within reach, so with a deeper reach it might go on. Near or below the simulated amounts of Cl*, DFT's layers rebuild the face or react, so their saturation is unsure, and a real face may go on reacting.", "rev-vdW-DF2": {"outcomes": {"50 °C": "no growth of IrAl, with solid AlCl3 favoured", "75 °C": "no growth of IrAl", "100 °C": "the cycles deposit an excess of the co-reactant's metal; the co-reactant by itself, from the clean face, goes on depositing its own metal", "125 °C": "growth, with solid Al2O3 favoured; the co-reactant by itself, from the clean face, goes on depositing its own metal", "150 °C": "growth, off the film's composition, with solid C favoured; a dose converts or removes nearly all of the main solid within reach, so the amounts may depend on that assumed depth; the co-reactant by itself, from the clean face, goes on depositing its own metal", "175 °C": "the cycles deposit an excess of the co-reactant's metal, off the film's composition, with solid C favoured; a dose converts or removes nearly all of the main solid within reach, so the amounts may depend on that assumed depth; the co-reactant by itself, from the clean face, goes on depositing its own metal", "200 to 400 °C": "unlimited growth, off the film's composition, with solid C favoured; a dose converts or removes nearly all of the main solid within reach, so the amounts may depend on that assumed depth; the co-reactant by itself, from the clean face, goes on depositing its own metal", "425 to 650 °C": "unlimited growth, off the film's composition, with solid C favoured; the co-reactant by itself, from the clean face, goes on depositing its own metal"}, "°C": [100, 150, 200, 250, 300, 350, 400], "Ir in a cycle": [0, 4.5, 90, 110, 110, 120, 160], "Al in a cycle": [1.9, 33, 1400, 19000, 160000, 980000, 4500000], "Ir from the precursor alone, with no sink for its carbon": [0, 0, 0.035, 0.45, 4.0, 26, 130], "Ir from the precursor alone, if its residues can form solids, and its carbon graphite, with no barrier": [0, 0, 0.035, 0.45, 4.0, 26, 130], "atoms from AlH3(N(CH3)3) alone, in one dose after a long exposure of the clean face": [1.4, 62, 1400, 19000, 160000, 980000, 4500000], "still_changing_in_the_last_cycle": "75 °C", "where_the_layer_swings_from_cycle_to_cycle_so_that_the_last_ones'_mean_is_given": "150 to 200 °C", "C left in broken ligands by its first dose": [0, 0, 0, 0, 0, 0, 0], "at_75_°C_where_the_cycles_give_no_growth": {"left_on_each_nm2": {"H*": 6.0, "Al*": 5.2, "Ir(CO)2*": 3.8, "Al(N(CH3)3)*": 3.4}, "most_limiting_step": "Ir(CO)2* → Ir(CO)* + CO*, in the dose and purge of AlH3(N(CH3)3). Its barrier on the bare face is 0.57 eV. Made ten times faster both ways, it raises the growth a few cycles later from 3.6e-06 to 4e-05, the most of 1 tried that pile up no residue. Over the last 20 of 200 more cycles the mean growth is 3.6e-05 with that haste, and 2.8e-06 without."}}, "r²SCAN+rVV10": {"outcomes": {"50 °C": "no growth of IrAl, with solid AlCl3 favoured", "75 to 100 °C": "no growth of IrAl", "125 °C": "no growth of IrAl, with solid C favoured", "150 °C": "self-limited growth, off the film's composition", "175 °C": "self-limited growth, off the film's composition, with solid C favoured", "200 °C": "growth, off the film's composition, with solid C favoured; the co-reactant by itself, from the clean face, goes on depositing its own metal", "225 °C": "growth, off the film's composition, with solid C favoured; a dose converts or removes nearly all of the main solid within reach, so the amounts may depend on that assumed depth; the co-reactant by itself, from the clean face, goes on depositing its own metal", "250 °C": "unlimited growth, with solid C favoured; a dose converts or removes nearly all of the main solid within reach, so the amounts may depend on that assumed depth; the co-reactant by itself, from the clean face, goes on depositing its own metal", "275 to 400 °C": "unlimited growth, off the film's composition, with solid C favoured; a dose converts or removes nearly all of the main solid within reach, so the amounts may depend on that assumed depth; the co-reactant by itself, from the clean face, goes on depositing its own metal", "425 to 650 °C": "unlimited growth, off the film's composition, with solid C favoured; the co-reactant by itself, from the clean face, goes on depositing its own metal"}, "°C": [100, 150, 200, 250, 300, 350, 400], "Ir in a cycle": [0.035, 0.56, 12, 48, 110, 120, 160], "Al in a cycle": [0, 0, 0.96, 45, 750, 7300, 48000], "Ir from the precursor alone, with no sink for its carbon": [0, 0.011, 0.023, 0.34, 3.9, 24, 120], "Ir from the precursor alone, if its residues can form solids, and its carbon graphite, with no barrier": [0, 0.011, 0.023, 0.34, 3.9, 24, 120], "atoms from AlH3(N(CH3)3) alone, in one dose after a long exposure of the clean face": [0, 0.071, 3.3, 59, 800, 7400, 48000], "still_changing_in_the_last_cycle": "125 °C", "earlier_cycles_that_did_grow_where_the_last_doesn't,_if_ten_or_more": {"75 °C": 26, "125 °C": 33}, "where_the_layer_swings_from_cycle_to_cycle_so_that_the_last_ones'_mean_is_given": "250 °C", "C left in broken ligands by its first dose": [0, 0, 0, 0, 0, 0, 0], "at_125_°C_where_the_cycles_give_no_growth": {"left_on_each_nm2": {"Cl*": 5.4, "Al(N(CH3)3)*": 3.5, "IrCl3*": 1.5, "H*": 0.32}, "most_limiting_step": "Al(N(CH3)3)* → Al* + N(CH3)3*, in the dose and purge of AlH3(N(CH3)3). Its barrier on the bare face is 1.42 eV. Made ten times faster both ways, it raises the growth a few cycles later from 0.035 to 0.28, the most of 12 tried that pile up no residue. Over the last 20 of 200 more cycles the mean growth is 0.45 with that haste, and 0.028 without."}}, "optB88-vdW": {"outcomes": {"50 °C": "no growth of IrAl", "75 °C": "growth; the co-reactant by itself, from the clean face, goes on depositing its own metal", "100 °C": "the cycles deposit an excess of the co-reactant's metal; the co-reactant by itself, from the clean face, goes on depositing its own metal", "125 to 150 °C": "growth, off the film's composition, with solid C favoured; a dose converts or removes nearly all of the main solid within reach, so the amounts may depend on that assumed depth; the co-reactant by itself, from the clean face, goes on depositing its own metal", "175 to 200 °C": "the cycles deposit an excess of the co-reactant's metal, off the film's composition, with solid C favoured; a dose converts or removes nearly all of the main solid within reach, so the amounts may depend on that assumed depth; the co-reactant by itself, from the clean face, goes on depositing its own metal", "225 to 425 °C": "unlimited growth, off the film's composition, with solid C favoured; a dose converts or removes nearly all of the main solid within reach, so the amounts may depend on that assumed depth; the co-reactant by itself, from the clean face, goes on depositing its own metal", "450 to 650 °C": "unlimited growth, off the film's composition, with solid C favoured; the co-reactant by itself, from the clean face, goes on depositing its own metal"}, "°C": [100, 150, 200, 250, 300, 350, 400], "Ir in a cycle": [0, 3.2, 16, 110, 110, 110, 130], "Al in a cycle": [6.2, 25, 3200, 60000, 460000, 2600000, 11000000], "Ir from the precursor alone, with no sink for its carbon": [0, 0, 0.016, 0.14, 1.5, 11, 61], "Ir from the precursor alone, if its residues can form solids, and its carbon graphite, with no barrier": [0, 0, 0.016, 0.14, 1.5, 11, 61], "atoms from AlH3(N(CH3)3) alone, in one dose after a long exposure of the clean face": [6.7, 240, 5100, 60000, 460000, 2600000, 11000000], "still_changing_in_the_last_cycle": "50 °C", "where_the_layer_swings_from_cycle_to_cycle_so_that_the_last_ones'_mean_is_given": "125 to 150 °C", "C left in broken ligands by its first dose": [0, 0, 0, 0, 0, 0, 0], "at_50_°C_where_the_cycles_give_no_growth": {"left_on_each_nm2": {"H*": 5.8, "Al*": 4.0, "Ir(CO)2*": 3.8, "Al(N(CH3)3)*": 3.4}, "most_limiting_step": "The face is still slowly filling with C and O, of which the doses remove less than they bring."}}, "RPBE": {"outcomes": {"50 °C": "no growth of IrAl, with solid AlCl3 favoured", "75 °C": "growth; the co-reactant by itself, from the clean face, goes on depositing its own metal", "100 to 125 °C": "growth, off the film's composition; the co-reactant by itself, from the clean face, goes on depositing its own metal", "150 to 175 °C": "the cycles deposit an excess of the co-reactant's metal, off the film's composition, with solid C favoured; a dose converts or removes nearly all of the main solid within reach, so the amounts may depend on that assumed depth; the co-reactant by itself, from the clean face, goes on depositing its own metal", "200 to 600 °C": "unlimited growth, off the film's composition, with solid C favoured; a dose converts or removes nearly all of the main solid within reach, so the amounts may depend on that assumed depth; the co-reactant by itself, from the clean face, goes on depositing its own metal", "625 to 650 °C": "unlimited growth, off the film's composition, with solid C favoured; the co-reactant by itself, from the clean face, goes on depositing its own metal"}, "°C": [100, 150, 200, 250, 300, 350, 400], "Ir in a cycle": [0.27, 6.4, 38, 110, 110, 120, 120], "Al in a cycle": [2.4, 100, 2400, 30000, 250000, 1400000, 6400000], "Ir from the precursor alone, with no sink for its carbon": [0.019, 0.015, 0.24, 0.75, 1.8, 4.7, 13], "Ir from the precursor alone, if its residues can form solids, and its carbon graphite, with no barrier": [0.019, 0.015, 0.24, 0.75, 1.8, 4.7, 13], "atoms from AlH3(N(CH3)3) alone, in one dose after a long exposure of the clean face": [2.5, 100, 2400, 30000, 250000, 1400000, 6400000], "C left in broken ligands by its first dose": [0, 0, 0, 0, 0, 0, 0], "at_50_°C_where_the_cycles_give_no_growth": {"left_on_each_nm2": {"Al(N(CH3)3)*": 3.5, "Ir(CO)2*": 2.3, "IrCl(CO)*": 1.3, "H*": 1.1}, "most_limiting_step": "The face is still slowly filling with C and O, of which the doses remove less than they bring."}}, "rev-vdW-DF2, if every adsorbate crowds every other": {"50 to 75 °C": "no growth of IrAl; the co-reactant by itself, from the clean face, goes on depositing its own metal", "100 to 175 °C": "the cycles deposit an excess of the co-reactant's metal; the co-reactant by itself, from the clean face, goes on depositing its own metal", "200 to 225 °C": "unlimited growth, off the film's composition; a dose converts or removes nearly all of the main solid within reach, so the amounts may depend on that assumed depth; the co-reactant by itself, from the clean face, goes on depositing its own metal", "250 to 275 °C": "the cycles deposit an excess of the co-reactant's metal, off the film's composition; a dose converts or removes nearly all of the main solid within reach, so the amounts may depend on that assumed depth; the co-reactant by itself, from the clean face, goes on depositing its own metal", "300 to 450 °C": "unlimited growth, off the film's composition; a dose converts or removes nearly all of the main solid within reach, so the amounts may depend on that assumed depth; the co-reactant by itself, from the clean face, goes on depositing its own metal", "475 to 650 °C": "unlimited growth, off the film's composition; the co-reactant by itself, from the clean face, goes on depositing its own metal"}, "rev-vdW-DF2, if a metal atom can join or leave the film with one halogen, as at a kink": {"50 °C": "no growth of IrAl, with solid AlCl3 favoured", "75 °C": "no growth of IrAl", "100 °C": "the cycles deposit an excess of the co-reactant's metal; the co-reactant by itself, from the clean face, goes on depositing its own metal", "125 °C": "growth, with solid Al2O3 favoured; the co-reactant by itself, from the clean face, goes on depositing its own metal", "150 °C": "growth, off the film's composition, with solid C favoured; a dose converts or removes nearly all of the main solid within reach, so the amounts may depend on that assumed depth; the co-reactant by itself, from the clean face, goes on depositing its own metal", "175 °C": "the cycles deposit an excess of the co-reactant's metal, off the film's composition, with solid C favoured; a dose converts or removes nearly all of the main solid within reach, so the amounts may depend on that assumed depth; the co-reactant by itself, from the clean face, goes on depositing its own metal", "200 to 400 °C": "unlimited growth, off the film's composition, with solid C favoured; a dose converts or removes nearly all of the main solid within reach, so the amounts may depend on that assumed depth; the co-reactant by itself, from the clean face, goes on depositing its own metal", "425 to 650 °C": "unlimited growth, off the film's composition, with solid C favoured; the co-reactant by itself, from the clean face, goes on depositing its own metal"}}, "one_simulated_cycle": {"about": "Cycle 66 of rev-vdW-DF2's simulation at 125 °C, on each nm². Only the largest amounts are given.", "doses": [{"dose": "IrCl(CO)3", "gases_given_off_less_taken_up": {"CO(g)": 25, "IrCl(CO)3(g)": -8.8, "N(CH3)3(g)": 1.2, "AlCl3(g)": 1.1, "H2(g)": 0.33, "HCl(g)": 0.02}, "left_after_its_purge": {"H*": 3.3, "CO*": 2.8, "Ir(CO)2*": 2.0, "AlCl2*": 1.4, "AlCl3*": 1.2, "Al(N(CH3)3)*": 0.84}, "change_in_solids": {"Ir(s)": 8.6, "IrAl(s)": -1.8}}, {"dose": "AlH3(N(CH3)3)", "gases_given_off_less_taken_up": {"H2(g)": 17, "AlH3(N(CH3)3)(g)": -11, "N(CH3)3(g)": 10, "AlCl3(g)": 1.9, "CO(g)": 1.3, "AlHCl2(g)": 0.0095}, "left_after_its_purge": {"CO*": 5.6, "H*": 4.0, "Al(N(CH3)3)*": 2.1, "AlCl*": 0.4, "AlCl2*": 0.27}, "change_in_solids": {"IrAl(s)": 10, "Ir(s)": -8.2}}]}, "simulated_window_up_to_400_°C": {"rev-vdW-DF2": "none", "r²SCAN+rVV10": "none", "optB88-vdW": "none", "RPBE": "none", "agreement": "No functional has one.", "rev-vdW-DF2, if every adsorbate crowds every other": "none", "rev-vdW-DF2, if the steps whose tops weren't found have no barrier": "none", "rev-vdW-DF2, if a metal atom can join or leave the film with one halogen, as at a kink": "none", "self-limited growth, without the window's other conditions": {"rev-vdW-DF2": "none", "r²SCAN+rVV10": "150 to 175 °C", "optB88-vdW": "none", "RPBE": "none"}}}